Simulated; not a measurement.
{"material": "amorphous Ta₂O₅", "defect": "interstitial H", "method": "These results are calculated by density functional theory, in the hybrid HSE06 unless a key names another functional. The film is modelled by 6 periodic cells, with no surface, which were chosen from 8 for a low energy and a wide gap. First the learned potential PET-MAD-S 1.6 quenched them from the melt at about 70 K/ps, with springs to keep hot anions from pairing. r²SCAN then aged each by keeping whichever of over 100 local disturbances lowered it, and r²SCAN+rVV10 relaxed it to zero stress. Plain r²SCAN then relaxed its atoms once more. Each site is a random hollow of a cell. The film only relaxes about the defect, and isn't melted or annealed with it, so an impurity that was there during growth may be bonded otherwise. The search can move the defect by a bond or more, and to another place at each charge. Our plane-wave PAW DFT code relaxed each charge at fixed volume and spin, first in r²SCAN (500 eV) from distorted starts and from the neighbouring charges' structures, and then in HSE06 (450 eV) from the best of those, at Γ. Spin–orbit coupling and zero-point motion are left out. Charged cells have Kumagai and Oba's correction, and vertical levels that of Gake et al., both in our own code, with the film's dielectric constants from perturbation theory in r²SCAN, at Γ in one to three of its cells.", "known_error": "In our tests, mostly on vacancies, H and main-group guests in oxides and nitrides, a site's thermodynamic level in HSE06 moved by 0.05 eV in VASP at the same structures (root mean square), by 0.2 in a cell four times as large, and by 0.2 with 60% more starts, which moved a mean of six sites by 0.1. Most hardly moved, and a few by 1 eV or more. Those starts moved HSE06's vertical levels by 0.4 eV, and formation energies in both HSE06 and r²SCAN by 0.2, apart from two sites in Si₃N₄. Where we compared them, HSE06's gaps of such cells lay from about 1.5 eV under measured ones (SiO₂ and AlN) to about 1 over (Nb₂O₅), so whether a level near an edge is in a real film's gap isn't settled.", "check_against_measurements": "In HSE06, eleven vertical levels in amorphous oxides were 0.9 eV from measured absorption, photoemission and detrapping energies (root mean square), which misses our bar of 0.6, though an absorption also has the attraction that these leave out. The error in a change was 1.2 eV, against 2.1 for predicting none. HSE06's thermodynamic levels in two silicate glasses failed against redox potentials in melts: under 80% of pairs were in order, and changes were worse than predicting none. A melt compensates each charge and these cells don't, and the errors follow the defect's charge, by about 1 eV for each unit.", "definitions": "A level is the Fermi level at which two relaxed charges are equal in energy, whatever barrier lies between them. A vertical level keeps the atoms of its first charge, and has no attraction between electron and hole. Each method's edges are its own highest filled and lowest empty levels of the same cell with nothing added. They can be tail states, and they and the film's own traps can lie on the miscoordinated atoms that a fast quench leaves. U is the level at which a charge gains an electron less that at which it loses one. It is given only at sites where every carrier is on or beside the defect, so its mean needn't be the difference of the mean levels. A carrier counts as spread if under about half of it lies in a sphere of 15 atoms' volume. So small a cell can't hold a shallow, hydrogen-like state. A state with no unpaired electron is spin-restricted. Each method has its own state of each charge, which is the lowest that it found, except that one with a spread carrier has to be 0.7 eV lower to count, and one with a carrier trapped elsewhere 0.5 eV. Charges that weren't tried can be lower, as the film itself can trap further carriers. A bond is any contact within 0.45 Å of the covalent radii's sum that no third atom bridges at over 80°. Formation energies have the Fermi level at the method's own valence edge, and exchange atoms with H₂ molecules. They leave out what the glass itself gained, where undoing the defect shows a gain. An atom's spin or share is that in its Voronoi cell.", "charges_tried": ["+1", "0", "−1"], "site": "4 of 12", "place_angstrom": [4.76, 4.37, 8.24], "the_host_cells_atoms_by_number_of_bonds_in_r2scan": {"O": {"2": 60, "3": 15}, "Ta": {"4": 1, "5": 14, "6": 14, "7": 1}}, "structure_before_relaxing_made_from_the_r2scan_host": {"lattice_angstrom": [[11.385, -0.149, 0.019], [-0.15, 11.592, -0.033], [0.018, -0.032, 11.585]], "positions_angstrom": {"O1": [10.08, 2.67, 7.03], "O2": [6.6, 0.81, 3.03], "O3": [1.36, 6.99, 7.25], "O4": [3.78, 0.42, 7.86], "O5": [0.48, 7.33, 9.8], "O6": [8.26, 4.22, 11.68], "O7": [0.49, 2.14, 9.58], "O8": [6.89, 9.37, 9.47], "O9": [7.6, 3.61, 7.08], "O10": [2.51, 10.36, 0.51], "O11": [4.69, 9.65, 7.81], "O12": [7.02, 8.35, 1.96], "O13": [11.04, 9.82, 5.12], "O14": [7.84, -1.3, 3.63], "O15": [6.18, 9.3, 5.57], "O16": [6.3, 3.47, 1.63], "O17": [4.39, 12.11, 4.33], "O18": [3.3, 6.65, 11.03], "O19": [7.62, 5.57, 5.23], "O20": [2.9, 8.93, 9.8], "O21": [3.16, 3.26, 3.51], "O22": [10.96, 4.2, 2.57], "O23": [5.86, 11.61, 6.14], "O24": [5.0, 9.76, 3.15], "O25": [5.49, 5.91, 6.39], "O26": [0.71, 3.21, 4.6], "O27": [2.99, 5.38, 8.45], "O28": [10.39, 6.23, 0.28], "O29": [1.05, 8.03, 0.74], "O30": [7.23, 1.32, 10.94], "O31": [9.91, 0.61, 10.91], "O32": [1.83, 5.92, 3.08], "O33": [3.13, 7.97, 2.15], "O34": [2.7, 1.44, 5.53], "O35": [10.83, 11.57, 8.2], "O36": [8.93, 3.02, 9.53], "O37": [5.44, 6.15, 1.56], "O38": [9.92, 4.56, 5.12], "O39": [10.57, 9.06, 7.38], "O40": [4.81, 8.71, 12.05], "O41": [4.74, -0.13, -0.85], "O42": [8.76, 2.34, 4.22], "O43": [1.4, 4.73, 10.34], "O44": [5.26, 4.44, 10.68], "O45": [5.44, 7.28, 4.06], "O46": [7.19, 8.03, 7.38], "O47": [10.53, 6.99, 5.65], "O48": [8.61, 5.39, 2.57], "O49": [8.7, 2.24, 1.59], "O50": [7.46, 10.57, 0.38], "O51": [10.63, 3.26, 0.09], "O52": [1.69, 3.47, 1.33], "O53": [5.51, 6.9, 9.08], "O54": [4.97, 2.94, 6.67], "O55": [10.93, 4.89, 8.23], "O56": [8.29, 5.77, 8.56], "O57": [1.56, 8.15, 4.63], "O58": [6.59, 11.63, 8.61], "O59": [1.82, 9.71, 7.11], "O60": [1.99, 11.42, 9.68], "O61": [3.05, 2.33, 10.8], "O62": [9.18, 7.98, 10.01], "O63": [1.12, 0.97, 0.16], "O64": [9.67, 8.7, 1.1], "O65": [7.14, 6.5, 11.04], "O66": [0.72, 9.73, 2.76], "O67": [3.63, 1.03, 1.75], "O68": [6.24, 3.42, 4.28], "O69": [1.26, 0.86, 3.19], "O70": [10.63, 0.6, 5.22], "O71": [8.32, 10.63, 6.8], "O72": [10.82, 6.96, 3.08], "O73": [11.19, 9.85, 10.6], "O74": [8.25, 7.74, 4.51], "O75": [9.77, 11.05, 2.4], "Ta76": [10.14, 10.75, 6.67], "Ta77": [4.39, 1.2, 6.33], "Ta78": [9.17, 4.08, 8.09], "Ta79": [6.02, 10.81, 4.24], "Ta80": [3.07, 0.58, 0.01], "Ta81": [1.41, 4.15, 3.03], "Ta82": [7.3, 2.46, 2.95], "Ta83": [11.18, 10.98, 3.55], "Ta84": [1.27, 3.03, 11.06], "Ta85": [6.26, 4.25, 5.96], "Ta86": [4.24, 5.78, 9.75], "Ta87": [8.92, 2.14, 11.29], "Ta88": [6.42, 4.98, 0.48], "Ta89": [9.8, 4.78, 1.17], "Ta90": [3.02, 1.44, 3.56], "Ta91": [6.43, 11.18, 10.41], "Ta92": [1.08, 5.91, 8.8], "Ta93": [5.16, 7.96, 2.25], "Ta94": [10.33, 2.7, 5.2], "Ta95": [8.29, 9.75, 1.81], "Ta96": [1.19, 7.81, 2.8], "Ta97": [0.49, 8.29, 6.22], "Ta98": [10.72, 8.1, 11.14], "Ta99": [2.96, 10.22, 8.42], "Ta100": [6.54, 9.98, 7.49], "Ta101": [7.51, 7.32, 9.38], "Ta102": [2.94, 8.55, 11.71], "Ta103": [0.22, 0.26, 10.04], "Ta104": [6.63, 7.31, 5.51], "Ta105": [9.4, 6.22, 4.26], "H106": [4.76, 4.37, 8.24]}}, "gap_in_hse06_ev": 5.05, "gap_in_r2scan_ev": 3.94, "levels": [{"charges": "+1/0", "above_valence_edge_in_hse06_ev": 4.99, "below_conduction_edge_in_hse06_ev": 0.06, "above_valence_edge_in_r2scan_ev": 4.16, "notes_on_hse06": ["Here the spin changes on the atoms beside the H, and hardly on the H itself."]}, {"charges": "0/−1", "above_valence_edge_in_hse06_ev": 2.83, "below_conduction_edge_in_hse06_ev": 2.22, "above_valence_edge_in_r2scan_ev": 1.97, "notes_on_hse06": ["Here the spin changes on the atoms beside the H, and hardly on the H itself."]}, {"charges": "+1/−1", "above_valence_edge_in_hse06_ev": 3.91, "below_conduction_edge_in_hse06_ev": 1.14, "above_valence_edge_in_r2scan_ev": 3.07}], "vertical_levels": [{"from_charge": "0", "to_charge": "+1", "above_valence_edge_in_hse06_ev": 3.4, "below_conduction_edge_in_hse06_ev": 1.65}, {"from_charge": "−1", "to_charge": "0", "above_valence_edge_in_hse06_ev": 0.34, "below_conduction_edge_in_hse06_ev": 4.72}], "u_by_charge_in_hse06_ev": {"0": -2.16}, "states_in_hse06": [{"charge": "+1", "unpaired_electrons": 0, "carriers": "on or beside the defect", "lowest_of_the_charges_tried_at_fermi_levels": "below 3.91 eV", "formation_energy_in_hse06_ev": -3.48, "formation_energy_in_r2scan_ev": -2.67, "correction_included_in_hse06_ev": 0.1, "bonds_of_the_added_H": "O at 0.97 Å", "unpaired_electrons_tried_in_either_method": [0], "starts": {"HSE06": 1, "r²SCAN": 31}, "largest_force_ev_per_angstrom": 0.02, "relaxed_positions_of_atoms_that_moved_over_0.15_angstrom": {"O27": [3.12, 5.53, 8.16], "O43": [1.88, 4.67, 10.03], "O51": [10.69, 3.33, -0.04], "O52": [1.74, 3.68, 1.17], "O53": [5.46, 6.69, 9.22], "O55": [10.88, 4.9, 8.38], "Ta84": [1.39, 3.03, 10.96], "Ta86": [4.16, 5.65, 9.86], "H106": [3.52, 5.9, 7.36]}}, {"charge": "0", "unpaired_electrons": 1, "carriers": "on or beside the defect", "formation_energy_in_hse06_ev": 1.51, "formation_energy_in_r2scan_ev": 1.49, "bonds_of_the_added_H": "O at 0.96 Å", "atoms_with_most_spin": [{"atom": "Ta78", "spin": 0.6, "from_the_added_atom_angstrom": 2.7, "bonds": "O at 1.89, O at 1.93, O at 1.93, O at 1.99, O at 2.15 Å"}], "other_minima": [{"uncorrected_energy_over_this_in_hse06_ev": -0.35, "unpaired_electrons": 1, "carriers": "some trapped elsewhere in the film"}], "unpaired_electrons_tried_in_either_method": [1], "starts": {"HSE06": 2, "r²SCAN": 24}, "largest_force_ev_per_angstrom": 0.041, "relaxed_positions_of_atoms_that_moved_over_0.15_angstrom": {"O9": [7.37, 3.5, 7.4], "O19": [7.72, 5.54, 5.54], "O25": [5.38, 5.88, 6.23], "O49": [8.71, 2.41, 1.57], "Ta78": [9.26, 4.21, 8.13], "H106": [7.05, 2.71, 7.84]}}, {"charge": "−1", "unpaired_electrons": 0, "lowest_of_the_charges_tried_at_fermi_levels": "above 3.91 eV", "formation_energy_in_hse06_ev": 4.34, "formation_energy_in_r2scan_ev": 3.47, "correction_included_in_hse06_ev": 0.07, "bonds_of_the_added_H": "Ta at 2.04, Ta at 2.04 Å", "unpaired_electrons_tried_in_either_method": [0], "starts": {"HSE06": 1, "r²SCAN": 22}, "largest_force_ev_per_angstrom": 0.04, "relaxed_positions_of_atoms_that_moved_over_0.15_angstrom": {"O2": [6.52, 1.0, 3.28], "O10": [2.54, 10.23, 0.39], "O14": [7.77, -1.22, 3.5], "O17": [4.24, 11.94, 4.32], "O18": [3.36, 6.58, 10.74], "O19": [7.7, 5.68, 5.49], "O25": [5.41, 6.06, 6.23], "O54": [4.91, 2.88, 6.48], "O68": [6.4, 3.6, 4.48], "Ta82": [7.28, 2.62, 3.09], "Ta85": [6.2, 4.34, 6.24], "Ta86": [4.4, 5.65, 9.46], "Ta102": [2.95, 8.37, 11.58], "H106": [5.46, 4.52, 8.13]}}]}